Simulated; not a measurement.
{"formula": "CaMnTeO6", "space_group": "P312", "property": "surface energy and band edges", "of": {"face": "(1 0 -1 1)", "terminations": ["O, with O at 0.17 Å and Mn at 0.57 Å beneath it as cut", "O, with O at 0.14 Å and Te at 0.56 Å beneath it as cut"]}, "method": {"name": "r²SCAN+U (U = 1.7 eV on Mn) on a slab", "program": "dft"}, "notes": ["The cut breaks 5.9 Ca–O (2.38 Å), 3.0 Mn–O (1.91 Å) and 3.0 Te–O (1.93 Å) bonds per nm², for the two new faces together.", "The slab's two sides differ, so its energy and stress are their means, and any pair of numbers is in the order of the terminations.", "With a U, the d or f electrons at a face may have several states, and no other was sought.", "The slab is bare and stoichiometric. A learned potential (PET-OMat) chose its cut.", "The values leave out spin–orbit coupling.", "The remaining notes are on the crystal's structure and ground state.", "In our tests on oxides, the gap in r²SCAN with a U missed measured ones by 0.5 eV on average, and was about as often too wide as too narrow.", "r²SCAN+U can choose the wrong magnetic order, or give one to a crystal that really has none."], "caution": "Some of these results are doubtful; see the notes after them.", "structure": {"cell": {"a": 5.051, "c": 5.057}, "sites": [["Ca", "1a", 0, 0, 0], ["Mn", "1d", "1/3", "2/3", 0.5], ["Te", "1f", "2/3", "1/3", 0.5], ["O", "6l", 0.0031, 0.3732, 0.7099]], "relaxed_in": "r²SCAN+U (U = 1.7 eV on Mn)", "starting_structure": "a calculated one, made by putting other elements into a structure from the Materials Project or the Crystallography Open Database and relaxing it with the learned potential PET-OMat", "slab": {"atoms": 108, "thickness_A": 19.8, "surface_cell": {"a": 7.15, "b": 10.1, "gamma": 110.7}}}, "values": {"mean_surface_energy_J_per_m2": null, "ionisation_energy_eV": null, "electron_affinity_eV": null}, "ground_state": {"method": "r²SCAN+U", "program": "dft", "energy_above_hull_meV_per_atom": 0, "magnetic_order": "antiferromagnetic"}, "notes_on_the_results": {"notes": ["As cut, the slab has an electric field inside, from a polar cut or from charge that passes between its sides, and it wasn't relaxed. Another termination of this face needn't have one. Such a field tilts a slab's levels, and makes its energy depend on its thickness. So its figures are unreliable, and none is given as a value."], "on_the_method": {"known_error": "None applies, since it gives no value."}}, "run_times": {"this_property": ["The learned potential PET-OMat, first guess at the structure, which DFT may not use (36 atoms): 11 s on 4 vCPUs (AMD EPYC).", "The learned potential PET-OMat, screening and relaxations of candidate slabs, 7 runs: from 8 s (at most 96 atoms) to 7.4 min (at most 200 atoms, 6 faces) on 16 vCPUs (AMD EPYC), summing to 22 min.", "r²SCAN+U single point, 15 runs (spin-polarised): from 22 s (36 atoms, 24 k-points) to 11 min (108 atoms, 32 k-points, cell with vacuum) on 16 vCPUs (AMD EPYC), summing to 58 min.", "r²SCAN+U single point, 2 runs (180 atoms, 32 k-points, spin-polarised, cell with vacuum): 13 to 19 min each on 32 vCPUs (AMD EPYC).", "r²SCAN+U single point, 4 runs (spin-polarised): from 19 s (36 atoms, 36 k-points) to 5.7 min (36 atoms, 480 k-points) on 16 vCPUs (AMD EPYC), summing to 12 min.", "r²SCAN+U single point (108 atoms, 6 k-points, spin-polarised, cell with vacuum): 6 s on one H100 GPU.", "r²SCAN+U single point (36 atoms, 30 k-points, spin-polarised): 77 s on 4 vCPUs (Intel Xeon 6975P-C).", "r²SCAN+U relaxation in a fixed cell, 2 runs (108 atoms, 4 k-points, spin-polarised, cell with vacuum): 1.9 min (6 steps) and 1.9 min (5 steps) on 16 vCPUs (AMD EPYC).", "r²SCAN+U relaxation in a fixed cell, 6 runs (spin-polarised, cell with vacuum): from 2.3 min (144 atoms, 4 k-points, 3 steps) to 30 min (108 atoms, 18 k-points, 13 steps) on 16 vCPUs (AMD EPYC), summing to 57 min.", "r²SCAN+U relaxation in a fixed cell (180 atoms, 18 k-points, spin-polarised, cell with vacuum, 7 steps): 19 min on 32 vCPUs (AMD EPYC).", "r²SCAN+U single point with band energies, 4 runs (spin-polarised): from 13 s (36 atoms, 16 k-points, bands at 1 k-point) to 16 min (180 atoms, 12 k-points, bands at 14 k-points, cell with vacuum) on 16 vCPUs (AMD EPYC), summing to 38 min.", "r²SCAN+U single point with band energies (180 atoms, 32 k-points, bands at 17 k-points, spin-polarised, cell with vacuum): 24 min on 32 vCPUs (AMD EPYC).", "HSE06 single point with band energies (36 atoms, 16 k-points, bands at 2 k-points, spin-polarised): 1.9 min on 16 vCPUs (AMD EPYC).", "HSE06 single point, 4 runs (108 atoms, spin-polarised, cell with vacuum): from 10 min (4 k-points) to 28 min (6 k-points) on 16 vCPUs (AMD EPYC), summing to 60 min.", "Together these used 108 vCPU-hours and 6 s of an H100.", "These runs were for 5 cuts of its faces together."]}}